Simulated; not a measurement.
{"title": "The resistivity that dilute Ga adds to Cu", "method": "Plane-wave PAW DFT in our DFT code, at 570 eV with a Fermi–Dirac smearing of 0.1 eV. In a small cell of 64 sites, r²SCAN relaxed each defect from one or more shaken starts with no symmetry, and the lowest end was searched for lower electronic and magnetic states in each functional but LAK, which is run without spin, and only where r²SCAN finds no moment. A moment that gains under 0.01 eV is dropped. That form, and up to two within 0.2 eV of it, were then relaxed with their symmetry held in a large cell of 216 sites at the crystal's own lattice, which chose between them. The resistivity is that of a lone defect in the infinite metal, to all orders in the large cell's self-consistent potential (on 4×4×4 k-points), and is averaged over its equivalent sites and orientations. One at.% is one defect for each 100 of the crystal's atoms. PBEsol, RPBE and LAK take the same structure, scaled to their own volume of the crystal. It's the cold, dilute limit, with no phonons, clusters or Kondo effect, and with no spin–orbit coupling unless that is named.", "our tests": "In our r²SCAN tests on about ten symmetric defects in six good metals, a denser mesh or a smearing of 0.04 eV changed the resistivity by at most 2%, and a cell of half the size by at most 4% (or 5% for one very weak scatterer). On 28 impurities' places, about twice as many fresh starts of the same kinds found nothing lower by more than about 0.01 eV, but other kinds of start often did. The functionals' spread is no bound on the error. Where H, B, C, N, O, F, P, S, Cl or Ar stands for a host atom, it was also searched from farther off that site. That found a lower form or pair at about one site in five, as their records say. Other guests had that search only in a few roomy hosts. About 600 of the searched sites also had a wider search in VASP, which led to a still lower form or pair at about 4% of them, so some of the rest probably have one too.", "lab check": "This method passed its lab check on elemental metals. The main method differed from the measured residual resistivities of 67 solutes and vacancies, in 12 elemental metals, by 30% on average, where our limit for passing is 35%. The 6 vacancies were off by a factor of 1.6 on average (5 too high), and the 12 solutes in cobalt by a factor of 1.6 on average (11 too low). The worst was a magnetic solute, too low by a factor of 4.9 in r²SCAN, but within a quarter in three other functionals. The main method differed from 6 less certain values, among them Ru's only two, by a factor of 2.3 on average. We found no measurement for Rh, Ir or a compound.", "host": {"formula": "Cu", "structure": "fcc", "space group": "Fm-3m (225)", "a, b and c in r²SCAN, Å": [3.576, 3.576, 3.576]}, "defects": [{"defect": "Ga on the Cu site", "the added resistivity in the dilute limit, in µΩ·cm per at.%, as a mean over directions": {"r²SCAN": 1.22, "PBEsol": 1.15, "RPBE": 1.25, "LAK": 1.39}, "the methods' range, as % of their mean": 19, "that resistivity from the small cell, in r²SCAN": {"relaxed": 1.23, "with the host's atoms left on their sites": 1.26}, "the relaxed defect, in r²SCAN": {"nearest atoms' distances from it, Å (and those of their sites in the perfect crystal)": ["12 Cu at 2.55 (2.53)"], "largest move of a host atom, Å": 0.02, "swelling of the crystal at a fixed number of sites, Å³, from the stress": 2.9, "Bader charge, e": 0.27}, "search": {"starts": 1}}], "series": ["The resistivity of Ga in place of an atom in conductors for wiring", "The resistivity of foreign atoms on the Cu site of Cu"], "structures, in r²SCAN": {"crystal": {"primitive vectors, Å": [[0.0, 1.7879, 1.7879], [1.7879, 0.0, 1.7879], [1.7879, 1.7879, 0.0]], "atoms, Å": ["Cu 0 0 0"], "supercell, in primitive vectors": [[6, 0, 0], [0, 6, 0], [0, 0, 6]]}, "Ga on the Cu site": {"place in the crystal, Å": [0.0, 0.0, 0.0], "nearest atoms, from there": ["Ga 0 0 0", "Cu 1.803 1.803 0", "Cu -1.803 -1.803 0", "Cu 1.803 0 1.803", "Cu 0 -1.803 1.803", "Cu -1.803 0 -1.803", "Cu 0 1.803 -1.803", "Cu 0 1.803 1.803", "Cu -1.803 0 1.803", "Cu -1.803 1.803 0", "Cu 0 -1.803 -1.803", "Cu 1.803 0 -1.803", "Cu 1.803 -1.803 0", "Cu 0 0 3.587", "Cu 0 3.587 0", "Cu -3.587 0 0", "Cu 3.587 0 0", "Cu 0 -3.587 0", "Cu 0 0 -3.587"]}}, "run_times": ["r²SCAN relaxation of the perfect crystal in our DFT code (1 atoms): 4 s on 8 vCPUs (AMD EPYC).", "r²SCAN relaxations from several starts, without symmetry, in our DFT code (64 atoms): 632 s on 16 vCPUs (AMD EPYC).", "r²SCAN search for lower electronic states in our DFT code (64 atoms): 429 s on 16 vCPUs (AMD EPYC).", "PBEsol stresses of the perfect crystal, for its volume, in our DFT code (1 atoms): 5 s on 8 vCPUs (AMD EPYC).", "PBEsol search for lower electronic states in our DFT code (64 atoms): 144 s on 16 vCPUs (AMD EPYC).", "RPBE stresses of the perfect crystal, for its volume, in our DFT code (1 atoms): 6 s on 8 vCPUs (AMD EPYC).", "RPBE search for lower electronic states in our DFT code (64 atoms): 135 s on 16 vCPUs (AMD EPYC).", "r²SCAN relaxation in our DFT code (216 atoms): 76 s on 16 vCPUs (AMD EPYC).", "r²SCAN residual resistivity in our DFT code, 3 runs (64 to 216 atoms): 40 to 398 s each on 16 vCPUs (AMD EPYC).", "PBEsol residual resistivity in our DFT code (216 atoms): 241 s on 16 vCPUs (AMD EPYC).", "RPBE residual resistivity in our DFT code (216 atoms): 210 s on 16 vCPUs (AMD EPYC).", "LAK stresses of the perfect crystal, for its volume, in our DFT code (1 atoms): 6 s on 8 vCPUs (AMD EPYC).", "LAK residual resistivity in our DFT code (216 atoms): 332 s on 16 vCPUs (AMD EPYC).", "r²SCAN single point on the perfect supercell in our DFT code, 2 runs (64 to 216 atoms): 12 to 35 s each on 16 vCPUs (AMD EPYC).", "PBEsol single point on the perfect supercell in our DFT code (216 atoms): 30 s on 16 vCPUs (AMD EPYC).", "RPBE single point on the perfect supercell in our DFT code (216 atoms): 32 s on 16 vCPUs (AMD EPYC).", "r²SCAN stresses of the perfect crystal, for its volume, in our DFT code (1 atoms): 7 s on 8 vCPUs (AMD EPYC)."]}